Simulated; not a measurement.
{"formula": "C16H10N4", "space_group": "C2", "property": "relaxed structure and formation energy", "method": {"name": "r²SCAN+rVV10", "program": "dft", "known_error": "On molecular and organic crystals with hydrogen in our tests, none with a Hubbard U, it put 14 formation energies 0.1 eV per atom below their measured enthalpies, and made volumes 5% too small, on average. Its competing phases and elements may have used any of our builds. Put on one zero, their energies agreed within 0.13 meV per atom in nine of ten, but about one magnetic run in fifty ended in another state."}, "notes": ["A learned potential took the relaxation's first steps, and DFT finished it. No distortion of lower symmetry was looked for, except any that an order of spins or orbitals brings, so the crystal may be unstable against one.", "The hull is built from a list of measured and predicted phases of these elements, in the same method. Most of those were relaxed by a learned potential and then loosely by DFT, which in a few left the potential's cell as it was.", "The formation energy leaves out zero-point energy, which matters with so much hydrogen.", "The cohesive energy is relative to free atoms, and not to free molecules.", "An organic compound can lie far above the hull and still keep, since its bonds change only over high barriers.", "A label such as C1 counts that element's sites, in the structure's order.", "The formation energy is relative to graphite, H₂ molecules and N₂ molecules.", "Our list of phases has no other structure of this formula, so none was compared.", "In a crystal of molecules, the gap in r²SCAN+rVV10 was typically 35 to 45% narrower than by G₀W₀ in our tests."], "structure": {"cell": {"a": 22.183, "b": 3.778, "c": 6.871, "beta": 105.51}, "sites": [["C", "4c", 0.0287, 0, 0.4635], ["C", "4c", 0.0746, 0.149, 0.214], ["C", "4c", 0.0874, 0.8805, 0.5857], ["C", "4c", 0.0974, 0.7232, 0.7783], ["C", "4c", 0.139, 0.9217, 0.5005], ["C", "4c", 0.1562, 0.6141, 0.8824], ["C", "4c", 0.1989, 0.8107, 0.6119], ["C", "4c", 0.2071, 0.6577, 0.798], ["H", "4c", 0.058, 0.6867, 0.8407], ["H", "4c", 0.0673, 0.2493, 0.0613], ["H", "4c", 0.1636, 0.4931, 0.0301], ["H", "4c", 0.2378, 0.8444, 0.5464], ["H", "4c", 0.2533, 0.5672, 0.8798], ["N", "4c", 0.0224, 0.1273, 0.2797], ["N", "4c", 0.1318, 0.0614, 0.3132]], "relaxed_in": "r²SCAN+rVV10", "before_relaxation": {"source": "a measured one from the Crystallography Open Database", "space_group": "C2", "cell": {"a": 22.523, "b": 3.912, "c": 6.979, "beta": 106.14}, "sites": [["C", "4c", 0.0284, 0, 0.4634], ["C", "4c", 0.0731, 0.1459, 0.2177], ["C", "4c", 0.087, 0.8763, 0.5835], ["C", "4c", 0.0977, 0.7192, 0.7735], ["C", "4c", 0.1376, 0.9094, 0.4989], ["C", "4c", 0.1556, 0.6087, 0.8755], ["C", "4c", 0.1967, 0.7931, 0.6067], ["C", "4c", 0.2055, 0.646, 0.7892], ["H", "4c", 0.0643, 0.6903, 0.8306], ["H", "4c", 0.0675, 0.2378, 0.0878], ["H", "4c", 0.1625, 0.5076, 0.0036], ["H", "4c", 0.2306, 0.8176, 0.5515], ["H", "4c", 0.2455, 0.5671, 0.8598], ["N", "4c", 0.0217, 0.1286, 0.2835], ["N", "4c", 0.1298, 0.0502, 0.3128]]}}, "values": {"formation_energy_eV_per_atom": 0.058, "energy_above_hull_meV_per_atom": 223, "cohesive_energy_eV_per_atom": 5.47, "band_gap_eV": 2.46, "gap_is_direct": true, "least_direct_gap_eV": 2.46, "density_g_per_cm3": 1.55, "volume_Å3_per_atom": 9.25, "magnetic_order": "none", "dimensions_of_bonding": 0, "is_polar": true, "nearest_neighbours_Å": {"C–H": 1.08, "C–N": 1.31, "C–C": 1.37}, "neighbours": {"C1 and C5": "1 N at 1.32 to 1.36 Å and 2 C at 1.41 to 1.49 Å", "C2": "1 H at 1.09 Å and 2 N at 1.31 and 1.35 Å (N–C–N 127°)", "C3": "3 C (1 at 1.41, 1 at 1.42 and 1 at 1.43 Å)", "C4, C6, C7 and C8": "1 H at 1.08 to 1.09 Å and 2 C at 1.37 to 1.41 Å (C–C–C 120 to 121°)", "H1, H2, H3, H4 and H5": "1 C at 1.08 to 1.09 Å", "N1 and N2": "2 C at 1.31 to 1.36 Å (116 to 117° apart)"}, "lowest_mixture_of_other_formulas": [{"formula": "C", "share_of_atoms": 0.517}, {"formula": "NH3", "space_group": "P2_13", "share_of_atoms": 0.4, "formation_energy_eV_per_atom": -0.365, "structure_is_from": "the Materials Project"}, {"formula": "C3H6N6", "space_group": "P2_1/c", "share_of_atoms": 0.083, "formation_energy_eV_per_atom": -0.23}], "energy_above_that_mixture_meV_per_atom": 223}, "measured": ["Measured at 163 K: a = 22.523 Å, b = 3.912 Å, c = 6.979 Å and β = 106.14° (Fitchett et al., Organic & biomolecular chemistry, 2005; COD 7150049). The relaxed volume is 6.1% smaller. In the measured cell, the relaxed fractional coordinates put every atom but H within 0.07 Å of its measured place, and every H within 0.20 Å. A measured place of H is often rough, above all where it was found with X-rays, which hardly see H and put it too near the atom that it is bonded to.", "Measured: volume 9.84 Å³/atom (163 K, diffraction)."], "notes_on_the_results": {"notes": ["Its volume ends 6% smaller than in the measured structure from which it began. The calculation leaves out thermal and zero-point expansion.", "The strongest bonds, judged by their lengths, form separate C₁₆H₁₀N₄ groups, and the shortest contact between those is H–H at 2.11 Å. Between atoms other than H it is C–N at 3.42 Å.", "No moments survive from a start with parallel spins.", "The band gap is direct, at the zone-boundary point k = (1, 0, 0). Here k is in the reciprocal axes of the conventional cell."]}, "run_times": {"relaxation_and_ground_state": ["The learned potential PET-MAD, first guess at the structure, which DFT may not use (30 atoms): 16 s on 4 vCPUs (Intel Xeon).", "r²SCAN+rVV10 single point (30 atoms, 36 k-points, spin-polarised): 9 s on 16 vCPUs (AMD EPYC).", "r²SCAN+rVV10 relaxation, 3 runs (30 atoms): from 8 s (36 k-points, 2 steps) to 16 s (36 k-points, 14 steps) on 16 vCPUs (AMD EPYC), summing to 35 s.", "r²SCAN+rVV10 single point with band energies, 2 runs (30 atoms, 36 k-points): 4 s (bands at 5 k-points) and 12 s (bands at 75 k-points) on 16 vCPUs (AMD EPYC).", "Together these used 17 vCPU-minutes."]}}